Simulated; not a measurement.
{"formula": "Sr8In", "space_group": "I4/mmm", "property": "relaxed structure and formation energy", "method": {"name": "r²SCAN", "program": "dft", "known_error": "On alloys and other crystals with few anions or none in our tests, it missed measured formation enthalpies by 0.05 eV per atom and volumes by 1.5% on average. Its competing phases and elements may have used any of our builds. Put on one zero, their energies agreed within 0.13 meV per atom in nine of ten, but about one magnetic run in fifty ended in another state."}, "notes": ["DFT took every step of the relaxation. No distortion of lower symmetry was looked for, except any that an order of spins or orbitals brings, so the crystal may be unstable against one.", "The hull is built from a list of measured and predicted phases of these elements, in the same method. Most of those were relaxed by a learned potential and then loosely by DFT, which in a few left the potential's cell as it was.", "The states at the Fermi level are averaged over about 0.1 eV.", "A label such as Sr1 counts that element's sites, in the structure's order.", "The formation energy is relative to fcc Sr (ferromagnetic in r²SCAN, unlike the real metal; the moments lower that metal by about 8 meV per Sr atom) and tetragonal In.", "Our list of phases has no other structure of this formula, so none was compared."], "structure": {"cell": {"a": 12.331, "c": 5.757}, "sites": [["Sr", "8h", 0.3465, 0.3465, 0], ["Sr", "8i", 0.3205, 0, 0], ["In", "2a", 0, 0, 0]], "relaxed_in": "r²SCAN", "before_relaxation": {"source": "a calculated one from the Alexandria database", "space_group": "I4/mmm", "cell": {"a": 12.235, "c": 5.771}, "sites": [["Sr", "8h", 0.3447, 0.3447, 0], ["Sr", "8i", 0.3212, 0, 0], ["In", "2a", 0, 0, 0]]}}, "values": {"formation_energy_eV_per_atom": -0.069, "energy_above_hull_meV_per_atom": 84, "cohesive_energy_eV_per_atom": 1.93, "band_gap_eV": 0.0, "states_at_fermi_level_per_eV_per_atom": 0.78, "unenhanced_sommerfeld_coefficient_mJ_per_K2_per_mol_of_atoms": 1.84, "density_g_per_cm3": 3.1, "volume_Å3_per_atom": 48.63, "magnetic_order": "none", "dimensions_of_bonding": 3, "is_polar": false, "nearest_neighbours_Å": {"Sr–Sr": 3.79, "Sr–In": 3.93}, "neighbours": {"Sr1": "10 Sr at 3.79 to 4.43 Å and 2 In at 3.93 Å [cuboctahedron]", "Sr2": "1 In at 3.95 Å and 11 Sr at 4.01 to 4.43 Å [cuboctahedron]", "In": "12 Sr (8 at 3.93 and 4 at 3.95 Å) [cuboctahedron]"}, "lowest_mixture_of_other_formulas": [{"formula": "Sr", "share_of_atoms": 0.606}, {"formula": "Sr28In11", "space_group": "Imm2", "share_of_atoms": 0.394, "formation_energy_eV_per_atom": -0.388, "structure_is_from": "the Materials Project"}], "energy_above_that_mixture_meV_per_atom": 84, "lower_form_from_a_second_start": {"space_group": "I4/mmm", "cell": {"a": 14.126, "c": 4.513}, "sites": [["Sr", "8h", 0.3547, 0.3547, 0], ["Sr", "8i", 0.3352, 0, 0], ["In", "2a", 0, 0, 0]]}}, "notes_on_the_results": {"notes": ["Started from a learned potential's guess instead, DFT relaxes the crystal into another form, with space group I4/mmm and 50.03 Å³ per atom, which is 21 meV per atom lower, and which the energy above the hull doesn't count. That form is antiferromagnetic, with moments of up to 0.08 μB within atomic spheres.", "Neighbours in that form: Sr1 has 2 In at 3.68 Å (76° apart) and 10 Sr at 4.06 to 4.75 Å. Sr2 has 11 Sr at 3.99 to 4.66 Å. In has 8 Sr at 3.68 Å [cube].", "The other values and the later notes are of the crystal, and not of that form.", "No lower state came from starting with parallel or opposed spins."]}, "run_times": {"relaxation_and_ground_state": ["The learned potential PET-MAD, first guess at the structure, which DFT may not use (9 atoms): 15 s on 4 vCPUs (AMD EPYC).", "r²SCAN single point, 20 runs (9 atoms): from 9 s (81 k-points, light settings) to 2.2 min (81 k-points, spin-polarised, light settings) on 4 vCPUs (Intel Xeon), summing to 9.6 min.", "r²SCAN single point, 10 runs (18 atoms, spin-polarised, light settings): from 15 s (40 k-points) to 89 s (48 k-points) on 16 vCPUs, summing to 6.9 min.", "r²SCAN relaxation, 4 runs (9 atoms): from 11 s (45 k-points, 3 steps) to 30 s (81 k-points, 6 steps) on 4 vCPUs, summing to 77 s.", "r²SCAN relaxation, 4 runs (9 atoms): from 6 s (192 k-points, 2 steps) to 53 s (192 k-points, spin-polarised, 4 steps) on 16 vCPUs (AMD EPYC), summing to 98 s.", "r²SCAN single point with band energies (9 atoms, 160 k-points, bands at 82 k-points): 10 s on 16 vCPUs (AMD EPYC).", "Together these used 3.1 vCPU-hours."]}}